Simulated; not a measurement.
{"formula": "SeS", "space_group": "C2", "property": "relaxed structure and formation energy", "method": {"name": "r²SCAN+rVV10", "program": "dft", "known_error": "On crystals of molecules or chains in our tests, it missed measured formation enthalpies by 0.07 eV per atom and volumes by 3% on average. Its competing phases and elements may have used one too. Put on one zero, their energies agreed within 0.13 meV per atom in nine of ten, but about one magnetic run in fifty ended in another state."}, "notes": ["A learned potential took the relaxation's first steps, and DFT finished it. No distortion of lower symmetry was looked for, except any that an order of spins or orbitals brings, so the crystal may be unstable against one.", "The hull is built from a list of measured and predicted phases of these elements, in the same method. Most of those were relaxed by a learned potential and then loosely by DFT, which in a few left the potential's cell as it was.", "The formation energy is relative to trigonal Se and orthorhombic S₈.", "The gap in r²SCAN+rVV10 is typically 20 to 30% too narrow, by our tests."], "values": {"formation_energy_eV_per_atom": 0.046, "energy_above_hull_meV_per_atom": 46, "cohesive_energy_eV_per_atom": 2.84, "band_gap_eV": 1.73, "gap_is_direct": false, "least_direct_gap_eV": 1.82, "density_g_per_cm3": 3.4, "volume_Å3_per_atom": 27.12, "magnetic_order": "none", "dimensions_of_bonding": 1, "is_polar": true, "nearest_neighbours_Å": {"S–S": 1.97, "Se–Se": 2.26}, "neighbours": {"Se": "1 Se at 2.26 Å and 1 S at 2.33 Å (Se–Se–S 104°)", "S": "1 S at 1.97 Å and 1 Se at 2.33 Å (S–S–Se 107°)"}, "lowest_mixture_of_other_formulas": [{"formula": "S", "share_of_atoms": 0.5}, {"formula": "Se", "share_of_atoms": 0.5}], "energy_above_that_mixture_meV_per_atom": 46}, "measured": ["Measured on SeS (phase not stated): density 3.056 g/cm³ (273 K).", "Measured on SeS (phase not stated): density 3.06 g/cm³ (273 K)."], "structure": {"cell": {"a": 5.407, "b": 8.288, "c": 4.858, "beta": 94.71}, "sites": [["Se", "4c", 0.1917, 0, 0.4232], ["S", "4c", 0.171, 0.7974, 0.0883]], "relaxed_in": "r²SCAN+rVV10", "before_relaxation": {"source": "a calculated one from the Alexandria database", "space_group": "C2", "cell": {"a": 5.728, "b": 9.346, "c": 5.093, "beta": 96.88}, "sites": [["Se", "4c", 0.1779, 0, 0.4187], ["S", "4c", 0.1582, 0.8187, 0.1027]]}}, "notes_on_the_results": {"notes": ["The strongest bonds, judged by their lengths, form chains, and the shortest contact between those is Se–Se at 3.36 Å.", "Another structure of this formula, one built by analogy with a form of TeSe, in space group P1, lies 4 meV per atom below the crystal, which counts as a tie, and its volume is about 5% smaller.", "No moments survive from a start with parallel spins.", "The band gap is indirect, from a point near k = (0.45, 0, 0.01) to a point near k = (0.11, 0, 0). The least direct gap lies at a point near k = (0.43, 0, 0.06). Here k is in the reciprocal axes of the conventional cell."]}, "run_times": {"relaxation_and_ground_state": ["The learned potential PET-MAD, first guess at the structure, which DFT may not use (4 atoms): 14 s on 4 vCPUs (AMD EPYC).", "r²SCAN+rVV10 single point (4 atoms, 80 k-points, spin-polarised): 11 s on 4 vCPUs (AMD EPYC).", "r²SCAN+rVV10 relaxation (4 atoms, 80 k-points, 13 steps): 17 s on 4 vCPUs (AMD EPYC).", "r²SCAN+rVV10 relaxation (4 atoms, 360 k-points, 2 steps): 6 s on 16 vCPUs (AMD EPYC).", "r²SCAN+rVV10 single point with band energies, 4 runs (4 atoms, 96 k-points): from 8 s (bands at 15 k-points) to 18 s (bands at 178 k-points) on 4 vCPUs (AMD EPYC), summing to 44 s.", "Together these used 7.3 vCPU-minutes."]}}